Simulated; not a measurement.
{"formula": "AgNbS2", "space_group": "P6_3/mmc", "property": "relaxed structure and formation energy", "method": {"name": "r²SCAN", "program": "dft", "known_error": "On compounds other than oxides and halides in our tests, it missed measured formation enthalpies by 0.06 eV per atom and volumes by 1.6% on average. Its competing phases and elements may have used any of our builds. Put on one zero, their energies agreed within 0.13 meV per atom in nine of ten, but about one magnetic run in fifty ended in another state."}, "notes": ["A learned potential took the relaxation's first steps, and DFT finished it. No distortion of lower symmetry was looked for, except any that an order of spins or orbitals brings, so the crystal may be unstable against one.", "The hull is built from a list of measured and predicted phases of these elements, in the same method. Most of those were relaxed by a learned potential and then loosely by DFT, which in a few left the potential's cell as it was.", "In our tests the cohesive energies of 22 transition metals missed by 0.4 eV per atom on average, and a compound carries its elements' errors in proportion.", "The formation energy is relative to fcc Ag, bcc Nb and orthorhombic S₈.", "Our list of phases has no other structure of this formula, so none was compared.", "r²SCAN puts Cu's and Ag's filled d levels too high, so such a compound's gap is typically 0.6 to 1.1 eV too narrow, and can close."], "caution": "Some of these results are doubtful; see the notes after them.", "structure": {"cell": {"a": 3.348, "c": 15.749}, "sites": [["Ag", "2a", 0, 0, 0], ["Nb", "2c", "1/3", "2/3", 0.25], ["S", "4e", 0, 0, 0.1518]], "relaxed_in": "r²SCAN", "before_relaxation": {"source": "a calculated one, made by putting other elements into a structure from the Materials Project or the Crystallography Open Database and relaxing it with the learned potential PET-OMat", "space_group": "P6_3/mmc", "cell": {"a": 3.358, "c": 15.885}, "sites": [["Ag", "2a", 0, 0, 0], ["Nb", "2c", "1/3", "2/3", 0.25], ["S", "4e", 0, 0, 0.1519]]}}, "values": {"formation_energy_eV_per_atom": -0.944, "energy_above_hull_meV_per_atom": 0, "cohesive_energy_eV_per_atom": 4.75, "band_gap_eV": 0.0, "states_at_fermi_level_per_eV_per_atom": 0.09, "unenhanced_sommerfeld_coefficient_mJ_per_K2_per_mol_of_atoms": 0.2, "density_g_per_cm3": 5.75, "volume_Å3_per_atom": 19.11, "magnetic_order": "none", "dimensions_of_bonding": 3, "is_polar": false, "nearest_neighbours_Å": {"Ag–S": 2.39, "Nb–S": 2.48}, "neighbours": {"Ag": "2 S at 2.39 Å (180° apart)", "Nb": "6 S at 2.48 Å and 6 Nb at 3.35 Å [NbS₆ trigonal prism]", "S": "1 Ag at 2.39 Å and 3 Nb at 2.48 Å"}, "shortest_distances_of_other_pairs_Å": {"Ag–Ag": 3.35}, "lowest_mixture_of_other_formulas": [{"formula": "AgNb3S6", "space_group": "P6_3/mcm", "share_of_atoms": 0.833, "formation_energy_eV_per_atom": -1.116, "structure_is_by_analogy": true}, {"formula": "Ag", "share_of_atoms": 0.167}], "energy_above_that_mixture_meV_per_atom": -14}, "notes_on_the_results": {"notes": ["The states at the Fermi level are averaged over about 0.1 eV. Its bands overlap so little that this average may be what gives it most of them, so they and the Sommerfeld coefficient are only rough.", "Through its 6 S, Nb shares edges with 6 Nb. That count leaves out Ag.", "The relaxed crystal is itself among the listed phases, one from OQMD.", "No lower state came from starting with parallel spins.", "It has no gap, as the valence and conduction bands overlap, by at least 0.09 eV."]}, "run_times": {"relaxation_and_ground_state": ["r²SCAN single point, 5 runs (8 atoms): from 6 s (363 k-points, light settings) to 11 s (900 k-points) on 4 vCPUs (AMD EPYC), summing to 44 s.", "r²SCAN relaxation, 2 runs (8 atoms): 12 s (363 k-points, 3 steps) and 14 s (162 k-points, 5 steps) on 4 vCPUs (AMD EPYC).", "r²SCAN single point with band energies, 3 runs (8 atoms, 432 k-points): from 8 s (bands at 8 k-points) to 14 s (bands at 150 k-points) on 4 vCPUs (AMD EPYC), summing to 33 s.", "r²SCAN single point with band energies (8 atoms, 432 k-points, bands at 381 k-points): 12 s on 16 vCPUs (AMD EPYC).", "Together these used 10 vCPU-minutes."]}}